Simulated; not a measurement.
{"formula": "Rb3NpS4", "space_group": "P2/c", "property": "orbital make-up of the electronic states", "method": {"name": "r²SCAN+rVV10, with Löwdin's projections of the states", "program": "our DFT code", "known_error": "In our tests on 61 crystals, our DFT code and VASP agreed within 0.05 eV on a centre and 1 point on a share nine times in ten, but another choice of orbitals often changes a share by 10 to 60% of itself, and typically moves a centre by 0.1 eV, or by 0.3 for an early metal's d and 0.7 for a metal's p."}, "notes": ["Our DFT code projects the states on free atoms' orbitals, made orthogonal by Löwdin's method, and our own script averages over energy, so counts and shares are approximate.", "A shell's centre is the mean energy of the middle 80% of its filled states, over all its element's atoms, and its marks are the means around their 10% and 90% points. Its count includes its share of the bonds, so a formally empty shell has one too.", "Energies are from the valence-band top, and states are counted down to −12 eV, or −17 for Rb 4p, Np 6d and S 3p. A shell may have gaps between its marks, so its centre is a mean and needn't be a level. Weight in a distant band can pull a mark far out, and the centre too.", "In reality the 5f states of Np are much changed by spin–orbit coupling and by correlation, which are left out, so their figures are only a rough guide.", "The shares of the highest filled and the lowest empty state are means over any states that are degenerate with them. Those within 0.3 eV can differ, since a flatter band nearby can outweigh that state.", "The rest of the states lies in shells that aren't named, such as most elements' outer s, or in no orbital, as between the atoms. Most metals' empty p shells aren't projected on, so their neighbours' counts and shares take in part of that weight.", "The d shell of Np is wide enough to take in part of the neighbours' states, so its weight in the filled states can be too high.", "These states are calculated without spin–orbit coupling, which would split Rb 4p.", "The remaining notes are on the crystal's structure and ground state.", "A partly filled 5f shell has several states in r²SCAN, and a calculation can end in one that is up to 0.1 eV per atom above the lowest, with another gap and another ranking of the magnetic orders.", "The ground state's moments on neptunium are the spins alone, without the orbital moments that spin–orbit coupling brings. The real moments on neptunium, and their order, may be quite different, or they may vanish.", "r²SCAN puts the filled 5f levels of neptunium too high and the empty ones too low, so the real gap may be much wider than r²SCAN's.", "r²SCAN+rVV10 can choose the wrong magnetic order, or give one to a crystal that really has none."], "caution": "The crystal's structure or ground state is in some doubt; see the notes after the results.", "values": {"filled_shells": {"Rb 4p": {"electrons_per_atom": 6.0, "centre_eV": -10.47, "lower_mark_eV": -11.3, "upper_mark_eV": -9.8}, "Np 6d": {"electrons_per_atom": 2.6, "centre_eV": null, "lower_mark_eV": null, "upper_mark_eV": -1.5}, "Np 5f": {"electrons_per_atom": 3.9, "centre_eV": -1.05, "lower_mark_eV": -1.9, "upper_mark_eV": -0.1}, "S 3p": {"electrons_per_atom": 4.7, "centre_eV": -1.63, "lower_mark_eV": -2.8, "upper_mark_eV": -0.7}}, "shares_within_0.3_eV_of_the_valence_band_top_percent": {"Np 5f": 71, "S 3p": 21, "Np 6d": 4, "the rest": 5}, "shares_within_0.3_eV_of_the_conduction_band_bottom_percent": {"Np 5f": 61, "S 3p": 34, "Np 6d": 1, "the rest": 4}, "shares_of_the_highest_filled_state_percent": {"Np 5f": 70, "S 3p": 22, "Np 6d": 3, "the rest": 5}, "shares_of_the_lowest_empty_state_percent": {"Np 5f": 63, "S 3p": 30, "Np 6d": 1, "the rest": 7}}, "structure": {"cell": {"a": 8.036, "b": 9.012, "c": 7.219, "beta": 109.18}, "sites": [["Rb", "2e", 0, 0.1071, 0.25], ["Rb", "2e", 0, 0.6128, 0.25], ["Rb", "2f", 0.5, 0.3902, 0.25], ["Np", "2f", 0.5, 0.8858, 0.25], ["S", "4g", 0.2864, 0.3119, 0.5524], ["S", "4g", 0.3186, 0.0985, 0.0023]], "relaxed_in": "r²SCAN+rVV10", "starting_structure": "a calculated one from the Alexandria database"}, "ground_state": {"method": "r²SCAN+rVV10", "program": "our DFT code", "energy_above_hull_meV_per_atom": 44, "magnetic_order": "antiferromagnetic", "kind_of_order_is_decided_in_this_method": false}, "notes_on_the_results": {"notes": ["Part of Np 6d lies far down, among the s bands, which pull its lower mark down to −11.8 eV, and can pull its centre too, which comes out at −3.97 eV, so neither is given as a value.", "The highest energy at which Rb 4p holds most of the states is −9.65 eV, and the next band begins 6.45 eV above that.", "The remaining notes are on the crystal's structure and ground state.", "The magnetic order is undecided, since the lowest states are too close to rank with confidence.", "The ground state's band edges weren't searched for again with spin–orbit coupling, so its gap with that may be too wide."]}, "run_times": {"this_property": ["Our DFT code, r²SCAN+rVV10 single point with density of states (32 atoms, 48 k-points, 192-point k-mesh for the density of states, spin-polarised): 5.8 min on 16 vCPUs (AMD EPYC)."]}}